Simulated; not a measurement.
{"formula": "Ag2ZnSnTeS3", "space_group": "Cm", "property": "lattice thermal conductivity", "of": {"temperature_K": 300}, "method": {"name": "the phonons' Boltzmann equation with three-phonon, four-phonon and isotope scattering, and wave-like tunnelling between branches, on forces from r²SCAN+rVV10", "program": "The DFT code, phono3py 4.13 and FourPhonon 1.3, with our own scripts for the force constants", "known_error": "In our test of r²SCAN near 300 K on 7 crystals with such strongly damped phonons, it was typically a factor of 1.4 from the measured value, and mostly too low."}, "notes": ["Te and S are ordered here on sites with like surroundings, over which a real sample may mix them at random. The conductivity is the ordered model's. Scattering by disorder is left out, so the disordered alloy's may be several times lower, above all where it mixes unlike masses.", "The conductivity is a mean over directions, for the perfect lattice as it is at 0 K, whether or not that survives to this temperature.", "The force constants were fitted to the forces in 178 randomly displaced supercells, with Born charges found by perturbation theory with r²SCAN.", "The strongest bonds set the cubic forces' share, which says little of a loosely held atom.", "The carriers' medians are weighted by the heat that each mode carries, and that of the free path needn't be the product of the other two. These medians follow whichever modes still carry the heat, so more scattering can raise them.", "Branches are counted from the lowest at each wavevector.", "The phonons' mesh has 1,458 wavevectors, and a listed mode's share of the heat is that of all its equivalent wavevectors together. The modes nearest Γ also stand for the longer waves that the mesh misses, so their shares, and those of the lowest frequencies, depend on the mesh. The four-phonon rates are sampled at random, so the lifetime and share of a mode that is scattered mostly that way can be far off.", "Tunnelling between branches is in the conductivity, and is left out of the shares of the heat and of the medians.", "The grains' walls are taken to scatter every phonon. The values by axis within one grain have the bulk crystal's tunnelling.", "An element's sites are numbered in the order in which the structure lists them.", "Wavevectors q are in the reciprocal axes of the conventional cell.", "The values leave out spin–orbit coupling.", "The remaining notes are on the crystal's structure and ground state.", "r²SCAN+rVV10 puts Cu's and Ag's filled d levels too high, so such a compound's gap is typically 0.6 to 1.1 eV too narrow, and can close."], "caution": "Some of these results are doubtful; see the notes after them.", "values": {"conductivity_W_per_m_K": 0.76, "conductivity_by_axis_W_per_m_K": {"a": 0.82, "b": 0.94, "c": 0.66}, "principal_conductivities_W_per_m_K": [0.52, 0.83, 0.94], "isotopically_pure_conductivity_W_per_m_K": 0.77, "conductivity_in_100_nm_grains_W_per_m_K": 0.66, "conductivity_by_axis_within_one_100_nm_grain_W_per_m_K": {"a": 0.71, "b": 0.83, "c": 0.54}, "frequency_below_which_heat_is_carried_in_100_nm_grains_cm-1": {"50%": 53, "90%": 139}, "percent_of_heat_by_the_lowest_three_branches_in_100_nm_grains": 40, "lattice_thermal_diffusivity_mm2_per_s": 0.48, "isochoric_heat_capacity_MJ_per_m3_K": 1.59, "heat_carriers": {"median_free_path_nm": 5.7, "median_speed_km_per_s": 1.5, "median_lifetime_ps": 3.6, "percent_of_heat_capacity_that_carries_half_the_heat": 2.1}, "frequency_below_which_heat_is_carried_cm-1": {"50%": 44, "90%": 130}, "percent_of_heat_by_frequency_cm-1": {"0 to 25": 34, "25 to 50": 21, "50 to 75": 22, "75 to 100": 10, "100 to 125": 3, "125 to 150": 3, "150 to 175": 0, "175 to 200": 0, "200 to 225": 2, "225 to 250": 3, "over 250": 2}, "percent_of_heat_by_branch": {"1": 12, "2": 26, "3": 11, "4": 3, "5": 4, "6": 4, "7 to 24": 41}, "modes_that_carry_the_most_heat": [{"branch": 2, "at": "q = (0, 1/9, 0)", "equivalent_wavevectors": 2, "frequency_cm-1": 11, "speed_km_per_s": 2.2, "lifetime_ps": 110, "percent_of_heat": 4.3}, {"branch": 2, "at": "q = (1/9, 0, −1/9)", "equivalent_wavevectors": 2, "frequency_cm-1": 9, "speed_km_per_s": 1.6, "lifetime_ps": 98, "percent_of_heat": 2.2}, {"branch": 3, "at": "q = (0, 0, 1/9)", "equivalent_wavevectors": 2, "frequency_cm-1": 23, "speed_km_per_s": 3.8, "lifetime_ps": 18, "percent_of_heat": 2.2}, {"branch": 2, "at": "q = (1/9, 0, 0)", "equivalent_wavevectors": 2, "frequency_cm-1": 9, "speed_km_per_s": 1.5, "lifetime_ps": 110, "percent_of_heat": 2.1}, {"branch": 2, "at": "q = (0, 0, 1/9)", "equivalent_wavevectors": 2, "frequency_cm-1": 11, "speed_km_per_s": 1.8, "lifetime_ps": 72, "percent_of_heat": 2.0}, {"branch": 3, "at": "q = (1/9, 0, −1/9)", "equivalent_wavevectors": 2, "frequency_cm-1": 22, "speed_km_per_s": 3.8, "lifetime_ps": 15, "percent_of_heat": 1.9}, {"branch": 2, "at": "q = (1/9, 1/9, −1/9)", "equivalent_wavevectors": 4, "frequency_cm-1": 15, "speed_km_per_s": 1.9, "lifetime_ps": 22, "percent_of_heat": 1.1}, {"branch": 2, "at": "q = (2/9, 0, −1/9)", "equivalent_wavevectors": 2, "frequency_cm-1": 18, "speed_km_per_s": 2.0, "lifetime_ps": 36, "percent_of_heat": 0.9}], "heat_capacity_weighted_anharmonic_linewidth_percent_of_frequency": 5.7, "that_linewidth_without_four_phonon_scattering_percent": 2.9, "cubic_forces_at_classical_thermal_displacements_percent_of_harmonic": 23, "four_phonon_percent_of_heat_carrying_phonons_scattering": 36, "tunnelling_percent_of_conductivity": 16}, "structure": {"cell": {"a": 8.11, "b": 7.781, "c": 7.404, "beta": 123.28}, "sites": [["Ag", "4b", 0, 0.2048, 0], ["Zn", "2a", 0.4929, 0, 0.458], ["Sn", "2a", 0.9841, 0, 0.4739], ["Te", "2a", 0.3864, 0, 0.7382], ["S", "2a", 0.8362, 0, 0.6823], ["S", "4b", 0.372, 0.2468, 0.2395]], "relaxed_in": "r²SCAN+rVV10", "starting_structure": "a calculated one from the Open Quantum Materials Database"}, "ground_state": {"method": "r²SCAN+rVV10", "program": "dft", "energy_above_hull_meV_per_atom": 80, "magnetic_order": "none"}, "notes_on_the_results": {"notes": ["The direction of the lowest principal value lies 9° from the normal to a and b.", "The conductivity would be 80% higher without four-phonon scattering, and unchanged in the relaxation-time approximation. The rise without four-phonon scattering is more than those collisions' share suggests, partly since it rests on modes with little other scattering, which are sampled coarsely.", "Our own correction for the longest sound waves, which phono3py's mesh samples poorly, gives 8% of the conductivity.", "Tunnelling isn't calculated again for the mean values without four-phonon scattering, with one isotope of each element and in grains, but is held at 0.12 W/(m K).", "By the fitted force constants, the lowest optical mode at Γ is 38 cm⁻¹, moving the atoms mostly along b, with 38% of its kinetic energy on Ag, 25% on Sn, 20% on Zn and 13% on S (12% on S2); and the lowest mode of the waves that double the cell, at the zone-boundary point q = (1, 0, 0), is 24 cm⁻¹, moving the atoms mostly along b, with 68% of its kinetic energy on Ag and 26% on Te. Under 40 cm⁻¹ the fit can be off by tens of cm⁻¹, and can hide a weak instability.", "At 300 K its phonons are strongly damped. Heat then also shifts their frequencies, which is left out, and can change the value by a third or more.", "A separate calculation of its harmonic spectrum, by frozen waves, found no imaginary mode at its own wavevectors."]}, "run_times": {"this_property": ["Drawing of randomly displaced supercells: 1 s on 4 vCPUs (Intel Xeon).", "r²SCAN+rVV10 single point, 182 runs: from 13 s (24 atoms, 32 k-points) to 66 s (40 atoms, 60 k-points) on 16 vCPUs (AMD EPYC), summing to 85 min.", "r²SCAN DFPT permittivity and Born charges with their ground state (8 atoms, 180 k-points, further k-points of its own for the field's response): 1.8 min on 16 vCPUs (AMD EPYC).", "phono3py and FourPhonon, phonon Boltzmann transport with three-phonon scattering and randomly sampled four-phonon processes, after a fit of force constants to given forces (8 atoms, 1,458 three-phonon q-points): 5.5 min on 16 vCPUs (Intel Xeon).", "Together these used 25 vCPU-hours."]}}